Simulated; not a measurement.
{"formula": "Y2Fe2Rh2IrB4", "space_group": "Fmmm", "property": "plasma frequency and Fermi velocity", "method": {"name": "r²SCAN", "program": "The DFT code and BoltzTraP2 26.3.1", "known_error": "In our tests on 28 metals, its plasma frequencies missed the measured ones by 13% in the median and were mostly too high, most of all in the magnets Fe and FeSn, at 1.7 and 2.6 times the measured."}, "notes": ["BoltzTraP2 interpolated the bands from 2294 irreducible k-points. The sums over the Fermi surface are at 300 K, without spin–orbit coupling. The plasma frequency is Drude's, unscreened. All electrons are taken to have one mean free path λ, which isn't calculated. Correlations that make electrons heavier are left out.", "These are the figures of the magnetic order that is given, and can change much with that order.", "The remaining notes are on the crystal's structure and ground state.", "r²SCAN puts the magnetic metals Cr, Fe and Co too low in energy beside many of their compounds, so one that has been made can seem unstable, most of all where that element is among its competing phases.", "r²SCAN can give a metal moments that are too large, or that the real one lacks, and can choose the wrong order."], "values": {"plasma_frequency_eV": 2.46, "rms_fermi_velocity_1e5_m_per_s": 2.82, "resistivity_times_mean_free_path_1e-16_ohm_m2": 26.2, "lowest_plasma_frequency_eV": 2.09, "highest_plasma_frequency_eV": 3.01, "resistivity_times_mean_free_path_along_best_axis_1e-16_ohm_m2": 16.9, "resistivity_times_mean_free_path_along_worst_axis_1e-16_ohm_m2": 36.1}, "structure": {"cell": {"a": 5.294, "b": 9.668, "c": 11.393}, "sites": [["Y", "8i", 0, 0, 0.3574], ["Fe", "8e", 0.25, 0.25, 0], ["Rh", "8f", 0.25, 0.25, 0.25], ["Ir", "4a", 0, 0, 0], ["B", "16m", 0, 0.1638, 0.1264]], "relaxed_in": "r²SCAN", "starting_structure": "a calculated one from the Open Quantum Materials Database"}, "ground_state": {"method": "r²SCAN", "program": "dft", "energy_above_hull_meV_per_atom": 60, "magnetic_order": "antiferromagnetic"}, "notes_on_the_results": {"notes": ["The plasma frequency is 3.01 eV along c, 2.16 along a and 2.09 along b, with a root mean square of 2.46. On their own k-mesh, these sums have 0.39 states per eV and atom at the Fermi level.", "The resistivity times λ is 16.9 × 10⁻¹⁶ Ω m² along c, 36.0 along b and 36.1 along a, with a harmonic mean of 26.2."]}, "run_times": {"this_property": ["r²SCAN single point with band energies, 16 runs (22 atoms, 384 k-points, spin-polarised): from 36 s (bands at 56 k-points) to 4.1 min (bands at 320 k-points) on 16 vCPUs, summing to 33 min.", "BoltzTraP2, band interpolation and Boltzmann transport, 5 runs (22 atoms, 18 bands): from 4 s (144 irreducible k-points) to 49 s (2,294 irreducible k-points) on 4 vCPUs (AMD EPYC), summing to 74 s.", "Together these used 9.0 vCPU-hours."]}}